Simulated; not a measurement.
{"property": "core-level binding energies and their shifts (XPS)", "surface": "bare zinc-blende ZnS(110)", "species": "HBr (hydrogen bromide), after a reaction on the surface. It is split into Br (bonded to the surface's Zn) and H (bonded to the surface's S). Within the adsorbate 1 Br–H bond opened.", "structure_from": "r²SCAN+rVV10 in our DFT code relaxed it, after a search with a learned potential. That search was for the whole adsorbate and met this product on the way, so other products may lie lower, and the barrier to it wasn't calculated. In that functional it lies at -0.67 eV from the clean slab and the free adsorbate.", "series": ["Core levels of the products of the adsorption of the hydrogen halides on bare zinc-blende ZnS(110), changing the halogen", "Core levels of the products of the adsorption of HBr on the bare (110) faces of zinc-blende semiconductors, changing the compound"], "slab": "The slab was cut from the bulk crystal, with 5 atomic layers and a bare, relaxed back. The lowest 2 are held. Here its cell has 30 Zn, 30 S, Br and H in all, on 1.22 nm², which makes 0.82 of the added species per nm².", "definition": "A binding energy is the energy that takes one electron out of that atom's core shell, with the other electrons relaxed and the nuclei held, as in the main line of an X-ray photoelectron spectrum (XPS). It counts from the clean face's vacuum level, with the substrate's own lines held where they are on the clean face, as spectra are aligned in practice. A measured spectrum counts from the sample's Fermi level, and so lies several eV lower, so it's the distances between the lines here, the substrate's included, that compare with one. A shift is this line less the other, so that a positive one is a higher binding energy. Its initial-state part is the change in the depth of the shell's Kohn–Sham level without a hole, and its final-state part is the rest, which is negative where the hole is better screened. Satellites, multiplets and vibrations are left out.", "method": "Plane-wave PAW DFT in VASP 6.6.1, in r²SCAN, HSE06 and PBEsol, all on that one structure, with a cutoff of 450 eV, real-space projectors, Gaussian smearing of 0.05 eV, a shifted 2×2 mesh, and the Coulomb kernel cut off across the vacuum. The PAW files are Zn, S_GW, Br_GW and H. Each energy is the difference of two self-consistent total energies, with and without the hole (ΔSCF). The hole is spherical and has no spin, and the rest of the core is frozen. The runs have no spin. The electron leaves the slab. Our own classical correction turns the thin slab, with a hole in every cell, into a thick solid with one hole. It treats the hole as a charge in a layered dielectric (after Komsa and Pasquarello, Phys. Rev. Lett. 110, 095505, 2013), whose permittivity is the slab's own answer to a field in r²SCAN. With a hole the bands' fillings are held, with few or no empty bands, so VASP's warnings of too few bands and of their order are expected. The energy is minimised until a step gains under 3 meV, or for at most 16 steps (twice, if those still gain over 30), in PBEsol from the ground state's orbitals, and then in each other functional from the last one's. That aims at the state which grows out of the ground state, though where the hole pulls an empty level down, electrons can drift into it. HSE06 took one point of that mesh, plus r²SCAN's change from there to the whole mesh. Charges are Bader's, from critic2, and count the hole's own. They're only a rough guide to a shift, since a hole makes its atom's basin swell, and the border between two atoms of one element moves easily. So a species' gain of Bader electrons overstates what the hole draws from the slab, most of all where its atom is bonded to the surface. A bond here is a distance within about 0.4 Å of the sum of two covalent radii.", "scale": "The calculation gives only differences, so each functional is made to match one measured line of each element, which no shift depends on: Br 3d5/2 at 77.36 eV in HBr gas (as given by Beach, 1985); Zn 2p3/2 at 1021.8 eV from the Fermi level in zinc (as given by the X-Ray Data Booklet), with HSE06 made to match r²SCAN on ZnMe2 gas instead; S 2p3/2 at 170.2 eV in H2S gas (as given by Jolly, 1980). ", "known_errors": "Our lab check was on bare and ended faces of Si, Ge, diamond and SiC, small organic molecules on Si and Ge, and bare III–V faces. r²SCAN missed 31 measured shifts between two lines of one element in one sample by 0.12 eV on average, or 25% of their mean size (HSE06 by 0.12 eV and PBEsol by 0.14 eV), and by 0.6 at most, and had the right sign in 24 of the 25 of 0.2 eV or more. It missed 6 distances between lines of unlike elements by 0.17 eV on average, or 0.06% (HSE06 by 0.16 eV and PBEsol by 0.24 eV), and by 0.3 at most. In a change of those from one species or surface to another it missed by 0.23 eV, or 25% of the changes' mean size. That met our own marks. It had no case like this one, with such a species on this sort of substrate, so these values' errors may be larger. The scale of Zn is set in a metallic crystal, and carries over to other materials less well. On such scales r²SCAN's binding energies of gases were off from measurements by -0.1 to +0.1 eV for Sn, -1.2 to -0.3 eV for Ti, -1.1 to -0.3 eV for Cr, +0.3 to +0.4 eV for Fe and +0.2 to +0.9 eV for Co (at most 0.3%), and no other element was tested. A distance between such a line and another element's has that error too, and shifts between like compounds should be surer. On the molecules by which we chose the PAW files, r²SCAN's shifts differed on average from those of all-electron PySCF, whose whole core relaxes, by 0.08 eV for Br (3%; 4 molecules; 0.01 eV in the final-state part alone), 0.14 eV for Zn (6%; 3 molecules; 0.29 eV in the final-state part alone) and 0.29 eV for S (6%; 6 molecules; 0.05 eV in the final-state part alone). In tests on a few insulators and semiconductors, a line moved by 0.03 eV on average and 0.16 at most with the holes twice as far apart, at the same coverage (21 holes, in PBEsol); by 0.03 eV on average and 0.10 at most with a thicker slab (9 holes, in PBEsol); by 0.01 eV on average and 0.08 at most with a finer k-mesh (15 holes, in PBEsol); by 0.03 eV on average and 0.13 at most with a cutoff of 600 eV and exact projectors (9 holes, in r²SCAN). Between our thin slabs of one compound, the distance of the substrate's own lines from each other varies by up to about 0.4 eV (0.7 in SrTiO₃). No shift of a surface species from a free molecule was checked against measurements, and such a one also has the error of the face's vacuum level. The lines are for this coverage, and include the field of the species in the other cells. In three PBEsol tests outside metals, a quarter of the coverage moved a line by 0.14 to 0.37 eV, or 14 to 27% of the species' change to the vacuum level. A line also depends on its structure: bonds 0.02 Å shorter moved one molecule's Hf 4f by 0.22 eV.", "substrate": {"about": "Its own lines are of a hole on one atom near the clean slab's middle, which is only 4 Å under its outermost atoms, moved by their initial-state shifts to the mean of that element's atoms there.", "binding_energy_eV": {"Zn 2p3/2": {"r²SCAN": 1027.33, "HSE06": 1027.37, "PBEsol": 1027.2}, "S 2p3/2": {"r²SCAN": 167.08, "HSE06": 167.06, "PBEsol": 167.17}}, "electronic_permittivity_in_the_slab's_middle_in_r²SCAN": 5.6, "change_of_the_vacuum_level_from_the_clean_face's_in_r²SCAN_eV": 0.31}, "lines": [{"line": "Br 3d5/2", "atom": "Br1", "which_is": "Br, bonded to Zn of the surface", "atoms_like_it_with_itself": 1, "bond_lengths_ang": {"surface Zn": [2.43]}, "hydrogen_bonds": ["accepted from S, 2.00 Å from the H"], "height_over_the_clean_face's_outermost_heavy_atom_ang": 1.7, "binding_energy_eV": {"r²SCAN": 73.63, "HSE06": 73.57, "PBEsol": 73.7}, "shifts": [{"from": "free HBr's Br bonded to H", "eV": {"r²SCAN": -3.73, "HSE06": -3.79, "PBEsol": -3.66}, "initial-state_part_in_r²SCAN_eV": -1.06, "final-state_part_in_r²SCAN_eV": -2.67}], "in_r²SCAN": {"bader_charge_without_and_with_the_hole_e": [-0.54, 0.12], "species'_gain_of_bader_electrons_with_the_hole": 0.34, "correction_for_the_hole's_images_already_included_eV": 2.56}}, {"line": "Zn 2p3/2", "atom": "Zn2", "which_is": "surface Zn bonded to 3 S, and to Br of the species", "atoms_like_it_with_itself": 1, "bond_lengths_ang": {"S": [2.31, 2.33, 2.38], "species Br": [2.43]}, "height_over_the_clean_face's_outermost_heavy_atom_ang": -0.1, "binding_energy_eV": {"r²SCAN": 1026.85, "HSE06": 1026.87, "PBEsol": 1026.77}, "shifts": [{"from": "the substrate's own line", "eV": {"r²SCAN": -0.48, "HSE06": -0.5, "PBEsol": -0.43}, "initial-state_part_in_r²SCAN_eV": -0.79, "final-state_part_in_r²SCAN_eV": 0.31}], "in_r²SCAN": {"bader_charge_without_and_with_the_hole_e": [0.96, 1.45], "correction_for_the_hole's_images_already_included_eV": 2.34}}, {"line": "S 2p3/2", "atom": "S3", "which_is": "surface S bonded to H and 3 Zn", "atoms_like_it_with_itself": 1, "bond_lengths_ang": {"H": [1.45], "Zn": [2.31, 2.33, 2.41]}, "hydrogen_bonds": ["donated to Br, 2.00 Å from the H"], "height_over_the_clean_face's_outermost_heavy_atom_ang": -0.2, "binding_energy_eV": {"r²SCAN": 168.09, "HSE06": 168.1, "PBEsol": 168.09}, "shifts": [{"from": "the substrate's own line", "eV": {"r²SCAN": 1.01, "HSE06": 1.04, "PBEsol": 0.92}, "initial-state_part_in_r²SCAN_eV": 0.73, "final-state_part_in_r²SCAN_eV": 0.28}], "in_r²SCAN": {"bader_charge_without_and_with_the_hole_e": [-0.71, -0.48], "correction_for_the_hole's_images_already_included_eV": 2.33}}], "agreement_of_the_functionals": {"shifts_whose_sign_they_agree_on": 3, "shifts_whose_sign_they_disagree_on": 0, "their_mean_span": "0.10 eV, or 6% of the shifts' mean size"}, "clean_face's_top_atoms'_binding_energies_in_r²SCAN_eV": ["S bonded to 3 Zn, 0.0 Å deep: 166.89", "Zn bonded to 3 S, 0.5 Å deep: 1027.67", "Zn bonded to 4 S, 2.0 Å deep: 1027.29"], "structure": {"about": "In Å, with z along the outward normal. The atoms with lines are numbered, and the rest of the species and the slab's nearest atoms follow.", "cell_ang": [[11.391, 0.0, 0.0], [0.0, 10.739, 0.0], [0.0, 0.0, 20.0]], "atoms": ["Br1 0.00 0.00 0.00", "Zn2 0.51 -1.59 -1.77", "S3 -1.23 2.56 -1.91", "H -0.92 1.49 -0.98", "Zn 0.82 3.56 -2.28", "S -1.30 -3.03 -1.69", "Zn -3.33 3.53 -2.24", "S 2.44 -2.89 -1.65", "S 0.62 -0.22 -3.71", "Zn -1.24 1.09 -3.81"]}, "run_times": ["the ground state of a slab in VASP, in PBEsol and then r²SCAN, with its answer to a field (62 atoms): 724 s on 16 vCPUs (AMD EPYC).", "the ground state of a slab in VASP, in PBEsol and then r²SCAN and then HSE06 (62 atoms): 1,096 s on 16 vCPUs (AMD EPYC).", "a core hole of a slab in VASP, in PBEsol and then r²SCAN, 3 runs (62 atoms): 230 to 436 s each on 16 vCPUs (AMD EPYC, Intel Xeon).", "a core hole of a slab in VASP, in PBEsol and then r²SCAN and then HSE06, 3 runs (62 atoms): 420 to 763 s each on 16 vCPUs (AMD EPYC, Intel Xeon)."]}